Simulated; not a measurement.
{"formula": "Ag3Ni2F7", "space_group": "I4/mmm", "property": "electric field gradients and quadrupole couplings", "method": {"name": "r²SCAN+U (U = 2.4 eV on Ni)", "program": "our DFT code", "known_error": "In our tests on 74 crystals, none a known magnet or with a U, 83 quadrupole couplings lay typically 10% from the measured ones, but small ones can be far off, and in four salts with nearly degenerate d orbitals Fe's Mössbauer splittings were mostly 1.6 to 3 times too large."}, "notes": ["The gradients are for atoms at rest. Vzz is the tensor's principal value of largest size. A coupling is the size of eQVzz/h, for the isotope's tabulated quadrupole moment Q (Stone, IAEA, INDC(NDS)-0833, 2021). A site's number counts its element's sites in the structure's order.", "The gradient at Ni is less sure than the known error says. In our repeats of gradients over 0.3 × 10²¹ V/m² that passed our other checks, our DFT code's and VASP's sizes differed by over a quarter at 17 of 48 sites of Ni and 12 of 44 of Ir, against 4% of all others.", "The gradients are those of the magnetic state, whose order, uneven filling of the orbitals or slight distortion can give a site a gradient or an asymmetry that the structure's symmetry forbids. Where it makes a site's atoms differ, the largest is given. An NQR line leaves out the hyperfine field of that order, which would split it.", "The remaining notes are on the crystal's structure and ground state.", "In our tests on five chlorides and bromides, the gap in r²SCAN with a U was up to 1.5 eV too narrow. We have tested no fluoride, whose gap may be several eV too narrow.", "r²SCAN+U can choose the wrong magnetic order, or give one to a crystal that really has none."], "values": {"sites": {"Ag1": {"Vzz_1e21_V_per_m2": 0.46, "asymmetry": 0.0}, "Ag2": {"Vzz_1e21_V_per_m2": -5.38, "asymmetry": 0.0}, "Ni": {"Vzz_1e21_V_per_m2": -0.59, "asymmetry": 0.0, "Vzz_axis": "along c (towards a neighbouring F)", "isotope": "61Ni", "quadrupole_coupling_size_MHz": 2.32, "highest_NQR_line_MHz": 1.16}, "F1": {"Vzz_1e21_V_per_m2": 8.55, "asymmetry": 0.0}, "F2": {"Vzz_1e21_V_per_m2": 7.66, "asymmetry": 0.0}, "F3": {"Vzz_1e21_V_per_m2": 8.25, "asymmetry": 0.11}}}, "structure": {"cell": {"a": 3.945, "c": 19.953}, "sites": [["Ag", "2a", 0, 0, 0], ["Ag", "4e", 0, 0, 0.1868], ["Ni", "4e", 0, 0, 0.4003], ["F", "2b", 0, 0, 0.5], ["F", "4e", 0, 0, 0.3011], ["F", "8g", 0, 0.5, 0.0971]], "relaxed_in": "r²SCAN+U (U = 2.4 eV on Ni)", "starting_structure": "a calculated one from the Alexandria database"}, "ground_state": {"method": "r²SCAN+U", "program": "our DFT code", "energy_above_hull_meV_per_atom": 33, "magnetic_order": "antiferromagnetic"}, "notes_on_the_results": {"notes": ["By Löwdin's projections, Ni's d orbitals hold 8.20 electrons, and dxy + dx²−y² − (dxz + dyz)/2 − dz² is 0.00, with z along the axis of Vzz. These counts move charge from anions to cations, so they compare only between sites with like neighbours, and to about 0.03 electron. A positive imbalance makes Vzz more positive, but uneven p orbitals, which aren't counted, often outweigh it."]}, "run_times": {"this_property": ["Our DFT code, r²SCAN+U single point with electric field gradients (24 atoms, 128 k-points, spin-polarised): 51 s on 16 vCPUs (AMD EPYC).", "Our DFT code, r²SCAN+U single point (24 atoms, 128 k-points, spin-polarised): 54 s on 16 vCPUs (AMD EPYC).", "Together these used 28 vCPU-minutes."]}}